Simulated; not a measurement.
{"formula": "RbAg2FeV2O8", "space_group": "P-3", "property": "lattice thermal conductivity", "of": {"temperature_K": 300}, "method": {"name": "the phonons' Boltzmann equation with three-phonon, four-phonon and isotope scattering but none by spins, and wave-like tunnelling between branches, on forces from r²SCAN+U", "program": "The DFT code, phono3py 4.13 and FourPhonon 1.3, with our own scripts for the force constants", "known_error": "In our test of r²SCAN near 300 K on 7 crystals with such strongly damped phonons, it was typically a factor of 1.4 from the measured value, and mostly too low. None of those was a metal or a magnet, or held hydrogen."}, "notes": ["The crystal is taken as perfectly ordered, and any mixing of its elements on one kind of site, as in a solid solution, would usually lower the conductivity, and greatly if their masses differ widely.", "The conductivity is a mean over directions, for the perfect lattice as it is at 0 K, whether or not that survives to this temperature.", "The force constants were fitted to the forces in 50 randomly displaced supercells, with Born charges found by perturbation theory with PBEsol+U, on the crystal as relaxed in that, with a U of 3.5 eV on Fe and 2.4 eV on V.", "The strongest bonds set the cubic forces' share, which says little of a loosely held atom.", "The carriers' medians are weighted by the heat that each mode carries, and that of the free path needn't be the product of the other two. These medians follow whichever modes still carry the heat, so more scattering can raise them.", "Branches are counted from the lowest at each wavevector.", "The phonons' mesh has 567 wavevectors, and a listed mode's share of the heat is that of all its equivalent wavevectors together. The modes nearest Γ also stand for the longer waves that the mesh misses, so their shares, and those of the lowest frequencies, depend on the mesh. The four-phonon rates are sampled at random, so the lifetime and share of a mode that is scattered mostly that way can be far off.", "Tunnelling between branches is in the conductivity, and is left out of the shares of the heat and of the medians.", "An element's sites are numbered in the order in which the structure lists them.", "The heat capacity and the diffusivity too are the vibrations' alone.", "Wavevectors q are in the reciprocal axes of the conventional cell.", "The remaining notes are on the crystal's structure and ground state.", "In our tests on oxides, the gap in r²SCAN with a U missed measured ones by 0.5 eV on average, and was about as often too wide as too narrow.", "r²SCAN+U can choose the wrong magnetic order, or give one to a crystal that really has none."], "caution": "Some of these results are doubtful; see the notes after them.", "structure": {"cell": {"a": 5.465, "c": 7.428}, "sites": [["Rb", "1a", 0, 0, 0], ["Ag", "2d", "1/3", "2/3", 0.2673], ["Fe", "1b", 0, 0, 0.5], ["V", "2d", "1/3", "2/3", 0.7304], ["O", "2d", "1/3", "2/3", 0.9534], ["O", "6g", 0.0787, 0.332, 0.6572]], "relaxed_in": "r²SCAN+U (U = 2.5 eV on Fe and 1 eV on V)", "starting_structure": "a calculated one from the Materials Project"}, "values": {"conductivity_W_per_m_K": 1.7, "conductivity_by_axis_W_per_m_K": {"a": 1.9, "b": 1.9, "c": 1.2}, "isotopically_pure_conductivity_W_per_m_K": 1.7, "conductivity_in_100_nm_grains_W_per_m_K": 1.4, "conductivity_by_axis_within_one_100_nm_grain_W_per_m_K": {"a": 1.5, "b": 1.5, "c": 1.0}, "frequency_below_which_heat_is_carried_in_100_nm_grains_cm-1": {"50%": 45, "90%": 248}, "percent_of_heat_by_the_lowest_three_branches_in_100_nm_grains": 65, "lattice_thermal_diffusivity_mm2_per_s": 0.71, "isochoric_heat_capacity_MJ_per_m3_K": 2.38, "heat_carriers": {"median_free_path_nm": 24, "median_speed_km_per_s": 2.2, "median_lifetime_ps": 11, "percent_of_heat_capacity_that_carries_half_the_heat": 0.48}, "frequency_below_which_heat_is_carried_cm-1": {"50%": 43, "90%": 213}, "percent_of_heat_by_frequency_cm-1": {"0 to 50": 65, "50 to 100": 14, "100 to 150": 5, "150 to 200": 4, "200 to 250": 4, "250 to 300": 1, "300 to 350": 2, "over 350": 4}, "percent_of_heat_by_branch": {"1": 22, "2": 35, "3": 16, "4": 2, "5": 1, "6": 1, "7 to 42": 23}, "modes_that_carry_the_most_heat": [{"branch": 3, "at": "q = (1/9, 0, 0)", "equivalent_wavevectors": 6, "frequency_cm-1": 43, "speed_km_per_s": 5.0, "lifetime_ps": 12, "percent_of_heat": 9.5}, {"branch": 2, "at": "q = (1/9, 0, 0)", "equivalent_wavevectors": 6, "frequency_cm-1": 22, "speed_km_per_s": 2.8, "lifetime_ps": 37, "percent_of_heat": 9.0}, {"branch": 2, "at": "q = (1/9, 0, 1/7)", "equivalent_wavevectors": 6, "frequency_cm-1": 28, "speed_km_per_s": 2.6, "lifetime_ps": 29, "percent_of_heat": 5.2}, {"branch": 1, "at": "q = (1/9, 0, 0)", "equivalent_wavevectors": 6, "frequency_cm-1": 19, "speed_km_per_s": 2.4, "lifetime_ps": 20, "percent_of_heat": 3.7}, {"branch": 1, "at": "q = (1/9, 0, 1/7)", "equivalent_wavevectors": 6, "frequency_cm-1": 25, "speed_km_per_s": 2.4, "lifetime_ps": 24, "percent_of_heat": 3.5}, {"branch": 2, "at": "q = (0, 1/9, 1/7)", "equivalent_wavevectors": 6, "frequency_cm-1": 25, "speed_km_per_s": 2.4, "lifetime_ps": 20, "percent_of_heat": 3.1}, {"branch": 1, "at": "q = (0, 1/9, 1/7)", "equivalent_wavevectors": 6, "frequency_cm-1": 24, "speed_km_per_s": 2.2, "lifetime_ps": 22, "percent_of_heat": 2.7}, {"branch": 3, "at": "q = (0, 1/9, 1/7)", "equivalent_wavevectors": 6, "frequency_cm-1": 51, "speed_km_per_s": 4.3, "lifetime_ps": 4.5, "percent_of_heat": 2.2}], "heat_capacity_weighted_anharmonic_linewidth_percent_of_frequency": 4.6, "cubic_forces_at_classical_thermal_displacements_percent_of_harmonic": 17, "four_phonon_percent_of_heat_carrying_phonons_scattering": 22, "tunnelling_percent_of_conductivity": 19}, "ground_state": {"method": "r²SCAN+U", "program": "dft", "energy_above_hull_meV_per_atom": 0, "magnetic_order": "antiferromagnetic"}, "notes_on_the_results": {"notes": ["The forces are those of the antiferromagnetic state that was calculated, at 0 K. Its spins then have less symmetry than the crystal, so the fit averages the force constants over their domains, and misses the harmonic forces by 0.3%. Heat that the spins carry is left out, and so is their scattering of phonons. That scattering would lower the lattice's part, above all where the spins are disordered. In our test at 300 K, MnF₂, MnO and MnTe, and NiO and Fe₂O₃ with a U, came out at 0.7 to 1.4 times their measured conductivities, but Cr₂O₃ at 3.4 times.", "The conductivity would be 30% higher without four-phonon scattering, and unchanged in the relaxation-time approximation.", "Our own correction for the longest sound waves, which phono3py's mesh samples poorly, gives 15% of the conductivity.", "The grains' walls are taken to scatter every phonon. The conductivity in grains includes 0.32 W/(m K) of tunnelling, which was calculated again with the walls' scattering added to the modes' widths. The values by axis within one grain include tunnelling.", "Tunnelling isn't calculated again for the mean values without four-phonon scattering and with one isotope of each element, but is held at 0.32 W/(m K).", "By the fitted force constants, the lowest optical mode at Γ is 62 cm⁻¹, moving the atoms mostly along c, with 95% of its kinetic energy on Ag; and the lowest mode of the waves that double the cell, at A, is 42 cm⁻¹, moving the atoms mostly perpendicular to c, with 56% of its kinetic energy on Ag, 19% on O (17% on O2), 15% on V and 10% on Fe. A mode can be low because its atoms are heavy, so these shares needn't show which atom is held most loosely.", "At 300 K its phonons are strongly damped. Heat then also shifts their frequencies, which is left out, and can change the value by a third or more.", "A separate calculation of its harmonic spectrum, by frozen waves, found no imaginary mode at its own wavevectors."]}, "run_times": {"this_property": ["Drawing of randomly displaced supercells: 2 s on 4 vCPUs (AMD EPYC).", "r²SCAN+U single point, 54 runs (spin-polarised): from 18 s (84 atoms, 4 k-points) to 88 s (140 atoms, 6 k-points) on 16 vCPUs (AMD EPYC), summing to 38 min.", "PBEsol+U single point, 2 runs (28 atoms, spin-polarised): 11 s (36 k-points) and 18 s (96 k-points) on 16 vCPUs (AMD EPYC).", "PBEsol+U relaxation (28 atoms, 36 k-points, spin-polarised, 6 steps): 21 s on 16 vCPUs (AMD EPYC).", "PBEsol+U single point with band energies, 3 runs (28 atoms, 96 k-points, spin-polarised): from 28 s (bands at 34 k-points) to 66 s (bands at 117 k-points) on 16 vCPUs (AMD EPYC), summing to 2.4 min.", "PBEsol+U DFPT permittivity and Born charges with their ground state (28 atoms, 45 k-points, further k-points of its own for the field's response, spin-polarised): 1.8 min on 16 vCPUs (AMD EPYC).", "phono3py and FourPhonon, phonon Boltzmann transport with three-phonon scattering and randomly sampled four-phonon processes, after a fit of force constants to given forces (14 atoms, 567 three-phonon q-points): 3.0 min on 16 vCPUs (AMD EPYC).", "Together these used 12 vCPU-hours."]}}